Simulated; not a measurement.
{"formula": "LaAg2GaSn", "space_group": "P4/nmm", "property": "optical response and colour of a metal", "method": {"name": "r²SCAN", "program": "dft", "known_error": "In our tests on 21 metals, its reflectance near 633 nm missed the measured one by 4 percentage points in the median, but by 19 to 28 in copper, TiN and AuAl₂, and in an earlier test by 38 in VN."}, "notes": ["The spectrum is that of independent particles, without local fields or spin–orbit coupling. The free electrons' damping isn't calculated, but taken as 0.1 eV. The transitions between bands are smeared by 0.1 eV, and their lifetimes, which would smooth peaks and dips, are left out.", "A reflectance is a flat surface's at normal incidence, and the colour is that of its mirror reflection in daylight. They and ε are means over polarisations. The film is free-standing and has that mean ε, and the sunlight is AM1.5G. The sphere is far smaller than the wavelength, and a value for a range is a mean over photon energy.", "r²SCAN puts the filled d bands of Ag too high, so any transitions from them begin too low, in a true metal by some tenths of an eV. r²SCAN misplaces the f levels of La, so the transitions from or to them are unreliable.", "The lowest plasmon is taken as the first energy at which ε₁ rises through zero with an ε₂ under 2, or under 5 if that zero is sharp. The strongest peak of energy loss can lie far higher. Over 8 eV ε₁ often grazes zero, so the plasmon can be many eV wide, and another zero could have counted. Its energy hasn't been tested against measurement."], "values": {"unscreened_plasma_energy_of_free_electrons_eV": 4.68, "least_unscreened_plasma_energy_over_polarisations_eV": 4.03, "polarisation_of_plasmon_and_onset": "across c", "lowest_plasmon_eV": 11.46, "interband_onset_eV": null, "reflectance_percent": {"450 nm": 46, "550 nm": 51, "633 nm": 52, "650 nm": 52}, "permittivity_at_633_nm": {"ε1": -1.6, "ε2": 16}, "interband_ε2": {"0.5 eV": 71, "0.75 eV": 32, "1 eV": 22, "1.25 eV": 19, "1.5 eV": 17, "2 eV": 15, "3 eV": 11, "5 eV": 6.9}, "plasmonic_quality_−ε1/ε2_at_633_nm": 0.1, "colour_CIELAB": {"L*": 77, "a*": 0, "b*": 5, "C*": 5}, "sunlight_absorbed_by_an_opaque_piece_percent": 41, "daylight_through_a_10_nm_film_percent": 31, "width_of_hyperbolic_range_eV": 0.0, "absorption_of_a_small_sphere_in_water_um2_per_um3": {"400 to 700 nm": 20, "700 to 1350 nm": 7.1}, "mean_interband_ε2_from_800_to_2500_nm": 28}, "structure": {"origin_choice": 2, "cell": {"a": 4.546, "c": 11.064}, "sites": [["La", "2c", 0.25, 0.25, 0.2614], ["Ag", "2a", 0.75, 0.25, 0], ["Ag", "2c", 0.25, 0.25, 0.6147], ["Ga", "2b", 0.75, 0.25, 0.5], ["Sn", "2c", 0.25, 0.25, 0.8556]], "relaxed_in": "r²SCAN", "starting_structure": "a calculated one from the Open Quantum Materials Database"}, "ground_state": {"method": "r²SCAN", "program": "dft", "energy_above_hull_meV_per_atom": 49, "magnetic_order": "none"}, "notes_on_the_results": {"notes": ["The free electrons' plasma energy is 4.68 eV (5.0 across c and 4.0 along c). The plasmon is given for light polarised across c, where the crystal conducts best. That polarisation's ε₁ first rises through zero at 3.32 eV, but with an ε₂ of 10 that is too damped to count as a plasmon. The lowest zero that is sharp, or has little loss, is the plasmon at 11.46 eV.", "For light polarised across c, the ε₂ of the transitions between bands is already over 1 at 0.3 eV, the lowest energy that is looked at, so no onset is given. A clear window, in which it stays under 1 just above the plasmon, is looked for only where the plasmon lies under 5 eV.", "The absorption of a small sphere of it in water has no strong, clear peak between 0.5 and 5 eV, but rises to 78 μm² per μm³ by 5 eV. The sphere's plasmon needs ε₁ near −3.5 and a small ε₂.", "From 2.33 eV to 3.07 eV, ε₁ is negative for one polarisation and positive for another, and that is the widest of several such stretches. But to count as hyperbolic it has to be larger in size than ε₂ in both, and no such range is 0.05 eV wide. Within that stretch it comes nearest at 2.60 eV, where ε is −2.3 + 12i across c and 2.0 + 12i along c."]}, "run_times": {"this_property": ["r²SCAN single point with independent-particle optics (10 atoms, 256 k-points, 128-point k-mesh for the optics, 167 bands, k·p interpolation between the k-points): 1.8 min on 4 vCPUs (AMD EPYC)."]}}